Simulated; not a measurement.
{"formula": "FrAuH2", "space_group": "R-3m", "property": "refractive index and optical absorption", "method": {"name": "r²SCAN+rVV10 by independent particles, moved to HSE06's gap, without excitons, local fields, phonons or spin–orbit coupling", "program": "dft", "known_error": "In our tests on 54 crystals with direct gaps over 1.2 eV, it missed the refractive index measured below the gap by 3% on average, while Abbe numbers were about a quarter too high, and absorption near the edge was often only half the measured."}, "notes": ["If p, d or f levels of Au form a band edge, spin–orbit coupling mixes them, which can shrink the spread between polarisations.", "Coordinates of k are in the reciprocal axes of the conventional cell.", "The remaining notes are on the crystal's structure and ground state.", "Nearly all the compounds of Fr from which the hull is built are copies of like elements' compounds, so a missing competing phase is likelier than usual.", "The gap in r²SCAN+rVV10 is typically 20 to 30% too narrow, by our tests.", "With spin–orbit coupling a gap in r²SCAN+rVV10 is usually too narrow, so it needn't be nearer the real one than the gap without."], "caution": "Some of these results are doubtful; see the notes after them.", "structure": {"cell": {"a": 5.83, "c": 9.422}, "sites": [["Fr", "3a", 0, 0, 0], ["Au", "3b", 0, 0, 0.5], ["H", "6c", 0, 0, 0.326]], "relaxed_in": "r²SCAN+rVV10", "starting_structure": "a guess, made by putting other elements into another crystal's structure, with its cell estimated from like compounds, by learned potentials and a fit to DFT's volumes"}, "values": {"refractive_index_at_long_wavelengths": 2.0, "electronic_permittivity": 4.02, "refractive_index_at_589_nm": 2.08, "refractive_index_at_589_nm_by_polarisation": {"across c": 2.06, "along c": 2.1}, "birefringence_at_long_wavelengths": 0.046, "birefringence_at_589_nm": 0.041, "abbe_number": 19, "onset_of_direct_absorption_at_1_per_μm_eV": 4.33, "onset_above_band_gap_eV": 0.29, "onset_of_direct_absorption_at_10_per_μm_eV": 4.52, "direct_absorption_at_589_nm_per_μm": 0, "efficiency_of_an_ideal_solar_cell_0.5_μm_thick_by_direct_absorption_percent": 0.0}, "ground_state": {"method": "r²SCAN+rVV10", "program": "dft", "energy_above_hull_meV_per_atom": 0, "magnetic_order": "none"}, "notes_on_the_results": {"notes": ["Every transition is moved up by 0.49 eV, which makes the least direct gap 4.32 eV, as in HSE06. The band gap in HSE06 is 4.04 eV, and without phonons nothing is absorbed between the two.", "The transition across r²SCAN+rVV10's least direct gap, at the zone-boundary point k = (0, 0, 1.5), is allowed: its Kane energy 2|p|²/m is 7.20 eV, as a mean over polarisations (11 across c and 0.00 along c). That is summed over the 2 transitions within about 0.03 eV of the lowest.", "Some polarisation reaches 1 per μm at 4.32 eV, and at 4.44 eV all of them do, a spread of 0.12 eV. By axis, it is first reached at 4.32 eV across c and 4.44 eV along c.", "Up to 11 eV, the mean ε₂, smoothed by 0.1 eV, has peaks of 6.6 at 5.3 eV, 5.5 at 6.6 eV and 1.9 at 9.2 eV.", "Spin–orbit coupling, which is left out, narrows the least direct gap by 0.29 eV, and may move the onsets by as much.", "The onsets share the error of HSE06's gap. In our tests on crystals other than halides to which it gave 4 to 6 eV, HSE06 missed 14 measured band gaps by 0.4 eV on average, nearly always too narrow, and 28 edges of absorption by as much, either way.", "The remaining notes are on the crystal's structure and ground state.", "The crystal's relaxation moved far from the starting structure."]}, "run_times": {"this_property": ["HSE06 single point with band energies (4 atoms, 4×4×4 k-mesh, bands at 4 k-points): 10 s on 16 vCPUs (Intel Xeon).", "r²SCAN+rVV10 single point with independent-particle optics, 2 runs (4 atoms, 175 k-points): 12 s (1 k-point for the optics, 10 empty bands) and 34 s (18 empty bands, k·p interpolation between the k-points) on 4 vCPUs (Intel Xeon).", "Together these used 5.7 vCPU-minutes."]}}